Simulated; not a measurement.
{"conductor": "Al (fcc)", "boundary": "Σ61 (954)[-111] symmetric tilt boundary", "disorientation_deg": 52.7, "series": ["The resistance of grain boundaries in Al (fcc): symmetric tilt about [-111]", "The resistance of the Σ61 (954)[-111] symmetric tilt boundary in cubic conductors"], "method": "Landauer transmission at zero bias between two semi-infinite perfect crystals, from plane-wave PAW DFT in our DFT code, in r²SCAN, PBEsol and LAK (the meta-GGA of Lebeda, Aschebrock and Kümmel), all on one structure. The junction's potential comes from a slab of 277 atoms, with about 15 Å or more of each crystal, k-points that span 38 Å or more, a Gaussian smearing of 0.1 eV and no search for lower electronic states. Each crystal's potential comes from a bulk run of its own. The plane waves fade out smoothly around 300 eV in r²SCAN, 300 eV in PBEsol and 570 eV in LAK. The conductance per area, G, is averaged over the electrons' energies at 300 K, with the atoms at rest, and is summed over 467 inequivalent k-points in r²SCAN, which the program refined. With G₁ and G₂ the perfect crystals' ballistic conductances, the specific resistance is 1/G − (1/G₁ + 1/G₂)/2, a formula that takes the arriving electrons' directions to be randomised. 1 fΩ m² is 10⁻¹⁵ Ω m². In r²SCAN, PBEsol and LAK we left out the program's second self-consistent run, at 300 K and on refined k-points.", "structure_found_by": "The clean boundary is flat, ordered and at 0 K. 1,904 trials on interatomic potentials, ranked by the learned potential PET-MAD, proposed its forms. r²SCAN relaxed the best in a periodic bicrystal, whose boundaries are about 14 Å apart, and this is the lowest that ended soundly, or the simplest that ties with it. It was then set between two perfect crystals at r²SCAN's lattice, which were held at the offset of that bicrystal's grains, and r²SCAN relaxed the 20 Å between them again, in a slab with about 7 Å or more of each.", "tests": "On 15 ordered grain boundaries in 11 conductors, 25 Å of each crystal in the slab changed the resistance by at most 0.5%. Relaxing a region about 10 Å thicker around each of those boundaries changed its resistance by at most 2%. As a second code, SIESTA with TBtrans repeated 200 of our smaller ordered boundaries in PBEsol, on the same structures and by the same formula. Of those, 95 had a guest, and 183 were drawn at random. It gave no result on 2 more. Our DFT code's whole resistance differed from SIESTA's by a median 1.3%, and by at most 20%.", "lab_check": "This method missed its lab check. As a share of what measured polycrystals show for each boundary crossed, which is itself uncertain by up to twofold, the median resistance of clean coincidence boundaries was about 90% in Al, 20% in Cu and 20% in Ni. Against less certain measurements it was about 50% in Au and 80% in Mo. Aluminium's coherent twin resisted 9 times as much as in its one measurement, in each of two programs. Earlier studies by this method missed too, as real boundaries in bulk metals resisted more than the calculated ones.", "results": {"r²SCAN": {"specific_resistance_fOhm_m2": 0.345, "conductance_per_fOhm_m2": 0.9498, "perfect_crystal's_ballistic_conductance_per_fOhm_m2": 1.41, "percent_of_channels_reflected": 32.8, "program's_estimate_of_the_k_sum's_error_in_the_conductance_percent": 0.7}, "PBEsol": {"specific_resistance_fOhm_m2": 0.305, "conductance_per_fOhm_m2": 1.026, "perfect_crystal's_ballistic_conductance_per_fOhm_m2": 1.49, "percent_of_channels_reflected": 31.2, "program's_estimate_of_the_k_sum's_error_in_the_conductance_percent": 0.8}, "LAK": {"specific_resistance_fOhm_m2": 0.357, "conductance_per_fOhm_m2": 0.9272, "perfect_crystal's_ballistic_conductance_per_fOhm_m2": 1.39, "percent_of_channels_reflected": 33.1, "program's_estimate_of_the_k_sum's_error_in_the_conductance_percent": 0.8}}, "range_across_methods_as_percent_of_their_mean": 15.6, "resistivity_that_one_such_boundary_across_a_line_every_10_nm_would_add_uOhm_cm": {"r²SCAN": 3.45, "PBEsol": 3.05, "LAK": 3.57}, "copper_calculated_likewise": {"boundary": "Σ61 (954)[-111] symmetric tilt boundary", "specific_resistance_fOhm_m2": {"r²SCAN": 0.133, "PBEsol": 0.133, "LAK": 0.139}, "this_boundary's_over_that": {"r²SCAN": 2.6, "PBEsol": 2.3, "LAK": 2.6}}, "the_boundary": {"about": "In r²SCAN, for the clean boundary in the periodic bicrystal. A bond joins atoms within 3.41 Å. An atom is disturbed if its neighbours lie, as a root mean square, over a tenth of the shortest bond from their places in either grain.", "lattice_constants_A": [3.995, 3.995, 3.995], "energy_J_m2": 0.625, "excess_volume_A3_per_A2": 0.41, "repeat's_area_A2": 88.1, "the_boundary's_plane_is": "no mirror or glide plane", "disturbed_atoms_per_nm2": 30.6, "net_bonds_missing_per_nm2": 14.8, "shortest_distances_A": {"bicrystal": {"Al–Al": 2.54}, "bulk": {"Al–Al": 2.82}}}, "its_electrons": {"method": "r²SCAN", "percent_reflected_at_0.15_eV_below_the_Fermi_level_at_it_and_0.15_eV_above": [32, 33, 32]}, "structure": {"repeat_in_the_plane_A": [[6.9189, 0.0, 0.0], [-2.3063, 12.737, 0.0]], "lower_crystal": {"fills_the_heights_below_A": 4.118, "vectors_A": [[6.9189, 0.0, 0.0], [-2.3063, 12.737, 0.0], [0.0, -2.8189, 0.1808]], "atoms_A": [["Al", -0.223, 8.451, 7.102]]}, "atoms_between_A": [["Al", 2.085, 2.597, 4.215], ["Al", -0.217, 12.521, 4.395], ["Al", -0.219, 9.707, 4.582], ["Al", -0.222, 6.887, 4.76], ["Al", -0.218, 4.067, 4.941], ["Al", -0.217, 1.251, 5.12], ["Al", 4.394, 11.168, 5.297], ["Al", 4.396, 8.344, 5.472], ["Al", 4.397, 5.521, 5.658], ["Al", 4.397, 2.699, 5.842], ["Al", 2.089, 12.626, 6.033], ["Al", 2.086, 9.814, 6.206], ["Al", 2.092, 6.987, 6.382], ["Al", 2.096, 4.161, 6.568], ["Al", 2.097, 1.34, 6.763], ["Al", -0.217, 11.27, 6.949], ["Al", -0.222, 8.453, 7.12], ["Al", -0.215, 5.629, 7.298], ["Al", -0.212, 2.814, 7.471], ["Al", 6.705, 0.005, 7.635], ["Al", 4.396, 9.911, 7.809], ["Al", 4.392, 7.076, 7.999], ["Al", 4.397, 4.245, 8.198], ["Al", 4.395, 1.454, 8.41], ["Al", 2.071, 11.384, 8.567], ["Al", 2.078, 8.561, 8.718], ["Al", 2.086, 5.715, 8.901], ["Al", 2.101, 2.879, 9.108], ["Al", 2.087, 0.093, 9.346], ["Al", -0.235, 10.021, 9.516], ["Al", -0.229, 7.203, 9.67], ["Al", -0.218, 4.386, 9.835], ["Al", -0.222, 1.587, 9.993], ["Al", 4.379, 11.507, 10.107], ["Al", 4.392, 8.632, 10.3], ["Al", 4.392, 5.774, 10.513], ["Al", 4.402, 3.007, 10.837], ["Al", 4.359, 0.215, 10.965], ["Al", 2.036, 10.136, 11.073], ["Al", 2.07, 7.313, 11.18], ["Al", 2.108, 4.413, 11.404], ["Al", 2.097, 1.67, 11.788], ["Al", -0.207, 11.607, 12.022], ["Al", -0.221, 8.775, 12.183], ["Al", -0.221, 5.939, 12.24], ["Al", -0.199, 3.166, 12.383], ["Al", 6.683, 0.359, 12.436], ["Al", 4.371, 10.266, 12.47], ["Al", 4.419, 7.295, 12.754], ["Al", 4.468, 4.55, 13.416], ["Al", 4.409, 1.775, 13.463], ["Al", 2.175, 11.697, 13.495], ["Al", 2.216, 8.832, 13.517], ["Al", 2.162, 5.982, 13.524], ["Al", -2.029, 11.748, 14.686], ["Al", 4.86, 8.993, 14.698], ["Al", 0.264, 1.834, 14.704], ["Al", 0.116, 4.647, 14.79], ["Al", 0.195, 7.464, 14.938], ["Al", 0.334, 10.32, 15.093], ["Al", 2.626, 0.414, 15.214], ["Al", 2.61, 3.268, 15.291], ["Al", 2.548, 6.039, 16.035], ["Al", 2.526, 8.841, 16.157], ["Al", 2.558, 11.683, 16.21], ["Al", 4.862, 1.782, 16.266], ["Al", 4.829, 4.584, 16.42], ["Al", 4.847, 7.36, 16.795], ["Al", 4.848, 10.26, 17.035], ["Al", 0.253, 0.336, 17.09], ["Al", 0.26, 3.149, 17.192], ["Al", 0.199, 5.942, 17.41], ["Al", 0.205, 8.773, 17.604], ["Al", 0.239, 11.606, 17.738], ["Al", 2.553, 1.679, 17.863], ["Al", 2.534, 4.431, 18.177], ["Al", 2.515, 7.302, 18.448], ["Al", 2.527, 10.14, 18.58], ["Al", 4.85, 0.23, 18.684], ["Al", 4.861, 3.024, 18.829], ["Al", 4.835, 5.808, 19.088], ["Al", 4.838, 8.65, 19.298], ["Al", -2.072, 11.504, 19.469], ["Al", 0.248, 1.58, 19.591], ["Al", 0.234, 4.38, 19.775], ["Al", 0.218, 7.196, 19.979], ["Al", 0.225, 10.032, 20.15], ["Al", 2.548, 0.113, 20.301], ["Al", 2.552, 2.9, 20.501], ["Al", 2.535, 5.714, 20.72], ["Al", 2.538, 8.561, 20.914], ["Al", 2.54, 11.394, 21.069], ["Al", 4.857, 1.468, 21.222], ["Al", 4.849, 4.268, 21.424], ["Al", 4.84, 7.089, 21.627], ["Al", 4.847, 9.924, 21.807], ["Al", 0.244, 0.012, 21.969], ["Al", 0.245, 2.82, 22.139], ["Al", 0.235, 5.633, 22.329], ["Al", 0.229, 8.459, 22.51], ["Al", 0.232, 11.284, 22.689], ["Al", 2.546, 1.356, 22.87], ["Al", 2.542, 4.168, 23.056], ["Al", 2.537, 6.991, 23.245], ["Al", 2.534, 9.825, 23.424], ["Al", 2.536, 12.644, 23.594], ["Al", 4.845, 2.717, 23.775], ["Al", 4.84, 5.532, 23.963], ["Al", 4.841, 8.356, 24.146], ["Al", 4.84, 11.177, 24.325], ["Al", 0.225, 1.256, 24.5]], "upper_crystal": {"fills_the_heights_above_A": 24.601, "vectors_A": [[-6.9189, 0.0, 0.0], [2.3063, -12.737, 0.0], [0.0, 2.8189, 0.1808]], "atoms_A": [["Al", 4.835, 4.286, 21.437]]}}, "run_times": ["r²SCAN relaxation between two leads, in our DFT code (189 atoms): 134 s on 32 vCPUs (Intel Xeon).", "r²SCAN transmission in our DFT code (277 atoms): 200 s on one H100.", "PBEsol transmission in our DFT code (277 atoms): 213 s on one H100.", "LAK transmission in our DFT code (277 atoms): 354 s on one H100."]}